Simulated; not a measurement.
{"property": "adsorption energy", "adsorbate": "H2O", "adsorbate_name": "water", "adsorbate_formula": "H2O", "surface": "bare monoclinic ZrO₂(001)", "series": ["Adsorption of the hydrides of C, N, O and F on bare monoclinic ZrO₂(001), changing the element", "Adsorption of water and the alcohols, ROH, on bare monoclinic ZrO₂(001), changing the group R", "Adsorption of OHx on bare monoclinic ZrO₂(001), changing the number of H", "Adsorption of oxidants on bare monoclinic ZrO₂(001), changing the oxidant", "Adsorption of H2O on monoclinic ZrO₂(001), changing how the surface is ended"], "definition": "The energy of the slab with one adsorbate, less those of the relaxed clean slab and the free adsorbate, so that a negative one means binding. It has no zero-point, thermal or spin–orbit term.", "method": "Plane-wave PAW DFT, with a dipole correction and Gaussian smearing of 0.01 eV, extrapolated to none. r²SCAN+rVV10 relaxed the slabs at a cutoff of 570 eV with the Γ point. rev-vdW-DF2, RPBE-D3, HSE06-D3 and ωB97M-V are self-consistent single points on those structures, at 510 eV (570 for ωB97M-V). D3 is the dftd3 library's, with zero damping for RPBE and Becke–Johnson damping for HSE06. The free adsorbate is in a box, at Γ. The DFT code's cutoffs are the middle of a smooth edge, and its single points have its search for lower electronic states. The slab's runs have no spin, and that with the adsorbate was tested for a magnetic state.", "slab": "The slab was cut from the bulk crystal, with 4 trilayers, of which the lowest is held. Its back is bare and relaxed. Its cell has 64 O and 32 Zr, and one adsorbate on one side, which is 0.93 per nm².", "search": "The learned potential PET-MAD with D3 proposed poses from 80 starts and 24 further moves, and a second search proposed other sites for a product. DFT took a few steps in 13 trials, and went on to relax 6. The search was for the whole molecule, and didn't look for its reactions, whose products may lie much lower. Starts were put in contact, so a barrier may lie between the gas and a structure here.", "known_errors": "Against 25 measured energies of small molecules on bare MgO, TiO₂ and ZnO, r²SCAN+rVV10 passed our check. It missed them by 0.12 eV on average (20% of their mean), always binding too strongly, and changes between like cases by 0.08 eV (23%). The other methods' errors in the energies were 9% in rev-vdW-DF2, 17% in RPBE-D3, 24% in HSE06-D3 and 19% in ωB97M-V. In 76 adsorptions of molecules on silicon and, less often, its oxide and nitride, mostly weak ones, the mean differences from our values corrected to CCSD(T) were 8% (0.05 eV) for r²SCAN+rVV10, 10% for rev-vdW-DF2, 12% for ωB97M-V, 15% for RPBE-D3 and 17% for HSE06-D3. In 70 random cases, two searches that were at least as thorough as this one differed by over 0.05 eV in five (by up to 1.2 eV, or about 50%), and in a sixth only one of them found a minimum with the molecule whole. So a lower structure is missed in a few per cent or more. In 25 cases, 1.3 to 2 times the area moved the energy by 0.02 eV on average (1%), and 0.19 at most. In 27 cases on nine crystalline faces, a slab half as thick again moved it by 0.01 eV on average (1%) and 0.08 at most, but on rutile TiO₂(110) the thickness moved it by up to 0.3 eV (12%).", "notes": ["The energies here count from a higher, metastable form."], "adsorption_energy_eV": {"r²SCAN+rVV10": -1.54, "rev-vdW-DF2": -1.34, "RPBE-D3": -1.06, "HSE06-D3": -1.43, "ωB97M-V": -1.53}, "agreement": "The 5 functionals agree on the sign. They span 0.48 eV, or 31% of r²SCAN+rVV10's value.", "lower_product_from_another_start": {"about": "So in r²SCAN+rVV10 the whole adsorbate is at best metastable. The barrier to this wasn't calculated and may be high, and other products may lie lower.", "binding": "It is split into OH (bonded to the surface's Zr) and H (bonded to the surface's O). Within the adsorbate 1 O–H bond opened. Within the slab 1 Zr–O bond opened.", "energy_from_the_same_zero_eV": {"r²SCAN+rVV10": -2.47, "rev-vdW-DF2": -2.21, "RPBE-D3": -1.94, "HSE06-D3": -2.57, "ωB97M-V": -2.58}}, "log10_of_the_desorption_rate_per_s": {"about": "Only an estimate, which takes the binding energy for the barrier. Its prefactor of 1e15 per second is assumed, and could be off by two or three powers of ten. Each 0.1 eV of error in the energy is about another, and r²SCAN+rVV10 mostly binds too strongly, so the true rate is probably higher, and may lie outside the range. A reaction may come first.", "150 °C": {"r²SCAN+rVV10": -3, "range_over_the_functionals": [-3, 2]}, "300 °C": {"r²SCAN+rVV10": 1, "range_over_the_functionals": [1, 6]}}, "in_r²SCAN+rVV10": {"geometry": {"about": "A bond here is a distance within 0.4 Å of the sum of two covalent radii, or 0.3 Å with H.", "binding": "Its O is bonded to 2 Zr of the surface. It donates 1 hydrogen bond.", "bonds_to_the_surface": {"adsorbate O (which had bonds to 2 H) to surface Zr (which had bonds to 5 O)": {"ang": [2.35], "bond_index_ICOBI": [0.26]}, "adsorbate O (which had bonds to 2 H) to surface Zr (which had bonds to 6 O)": {"ang": [2.52], "bond_index_ICOBI": [0.18]}}, "hydrogen_bonds_ang": [{"adsorbate O–H···O": 1.74}], "height_of_its_lowest_O_over_the_outermost_O_ang": 0.83, "its_most_changed_bonds_free_and_adsorbed_ang": {"O–H": [[0.96, 1.001], [0.96, 0.967]]}, "angles_free_and_adsorbed_deg": {"at its bonded O": [[104.4], [112.5]]}, "largest_move_in_the_slab_but_for_H_ang": {"O": 0.1}, "shortest_distance_to_its_periodic_images_ang": 9.23}, "parts_of_the_energy_eV": {"straining_the_slab": 0.21, "straining_the_adsorbate": 0.09, "joining_the_two_in_those_shapes": -1.84}, "rVV10's_term_within_the_whole_eV": -0.16, "bader_charges_e": {"net_on_the_adsorbate's_atoms": 0.02, "at_its_closest_bonds_before_and_after": {"surface Zr (which had bonds to 5 O)": [2.61, 2.65], "adsorbate O (which had bonds to 2 H)": [-1.14, -1.28], "surface Zr (which had bonds to 6 O)": [2.63, 2.64]}}, "dipole_of_the_free_adsorbate_debye": 1.84, "shift_of_the_vacuum_level_on_adsorption_eV": -0.48, "vibrations": {"about": "Harmonic and unscaled. The slab is fixed but for atoms bonded to the adsorbate (unless 6.5 or more times as heavy as their partner), so some modes are partly the slab's. The zero-point change is with all of it fixed. The adsorbed list has only modes with over 12% of their kinetic energy on the adsorbate. Modes against the surface are rough, and those under 100 cm⁻¹ aren't listed.", "free_per_cm": [3914, 3808, 1639], "adsorbed_per_cm": [3753, 3090, 1559, 773, 655, 464, 337, 301, 257, 252, 243, 235, 203, 189, 148], "change_of_zero_point_energy_on_adsorption_eV": 0.1}, "structure": {"about": "In Å, from the slab's nearest atom, with z along the outward normal.", "cell_ang": [[10.255, 0.0, 0.0], [0.0, 10.464, 0.0], [0.0, 0.0, 27.0]], "adsorbate": ["O 0.12 2.47 0.67", "H 0.31 1.50 0.83", "H -0.62 2.79 1.21"], "nearest_atoms_of_the_slab": ["O 0.00 0.00 0.00", "Zr 1.17 3.87 -0.89", "O -2.50 2.64 -0.28", "Zr -1.23 1.35 -1.14", "O -0.07 5.20 -0.03", "O 0.36 2.39 -2.12", "O 2.79 2.61 -0.34", "Zr 1.19 -1.31 -0.94", "O 2.48 -0.06 -1.73", "O 0.07 -0.31 -2.64"]}}, "orbital_levels_from_the_vacuum_eV": {"about": "A thin slab's edges differ from a thick crystal's, and may be those of either face. An empty level within 1.2 eV of the vacuum is left out.", "r²SCAN+rVV10": {"clean_slab_over_the_whole_zone": {"highest_filled": -7.34, "lowest_empty": -3.36}, "free_adsorbate": {"highest_filled": -7.59}, "with_the_adsorbate_on_the_mesh": {"highest_filled": -6.87, "lowest_empty": -2.87, "shares_of_those_on_the_adsorbate": [0.0, 0.0]}}, "HSE06": {"clean_slab_over_the_whole_zone": {"highest_filled": -8.05, "lowest_empty": -2.99}, "free_adsorbate": {"highest_filled": -8.68}, "with_the_adsorbate_on_the_mesh": {"highest_filled": -7.57, "lowest_empty": -2.5, "shares_of_those_on_the_adsorbate": [0.0, 0.0]}}}, "runs_below": "They are those on the slab with its adsorbate, and any that ran out of memory. The references' had like inputs, and are left out with their warnings. The first steps were stopped after six on purpose, which the DFT code can call a failure.", "run_times": ["search for poses with the learned potential PET-MAD-S 1.6.0 and D3 (99 atoms): 723 s on 16 vCPUs (AMD EPYC).", "r²SCAN+rVV10 first steps from several poses in the DFT code, 4 runs (99 atoms): 165 to 377 s each on 8 vCPUs (AMD EPYC).", "r²SCAN+rVV10 relaxation, 5 runs (99 atoms): 39 to 195 s each on 8 vCPUs (AMD EPYC).", "relaxations with a learned potential, and not DFT (99 atoms): 29 s on one shared H100.", "r²SCAN+rVV10 forces at displaced structures, for vibrations, in the DFT code (99 atoms): 727 s on 8 vCPUs (AMD EPYC).", "r²SCAN+rVV10 single point, 2 runs (99 atoms): 148 to 240 s each on 8 vCPUs (AMD EPYC).", "rev-vdW-DF2 and RPBE single points, 2 runs (99 atoms): 40 to 43 s each on 8 vCPUs (AMD EPYC).", "HSE06 single point, 2 runs (99 atoms): 11 to 12 s each on one H200.", "ωB97M-V single point, 2 runs (99 atoms): 22 to 23 s each on one H200."]}